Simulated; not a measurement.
{"property": "adsorption energy", "adsorbate": "HNEtMe", "adsorbate_name": "ethylmethylamine", "adsorbate_formula": "C3H9N", "surface": "bare Mo(110)", "series": ["Adsorption of the secondary amines on bare Mo(110), changing the alkyl groups", "Adsorption of HNEtMe on the close-packed faces of bare metals, changing the metal", "Adsorption of HNEtMe on the metals, nitrides and oxides that meet in selective deposition, changing the surface"], "definition": "The energy of the slab with one adsorbate, less those of the relaxed clean slab and the free adsorbate, so that a negative one means binding. It has no zero-point, thermal or spin–orbit term.", "method": "Plane-wave PAW DFT, with a dipole correction and Gaussian smearing of 0.2 eV, extrapolated to none. r²SCAN+rVV10 relaxed the slabs at a cutoff of 570 eV with a Γ-centred 3×3 mesh. rev-vdW-DF2 and vdW-DF2 each relaxed the lowest structure and its references again, with no search of its own (so a looser form may be lower in it) and with the slab scaled to its own lattice, at 510 eV (570 for vdW-DF2). The free adsorbate is in a box, at Γ with 0.01 eV of smearing, relaxed from a conformer that the learned potential OrbMol chose. The DFT code's cutoffs are the middle of a smooth edge, and its single points have its search for lower electronic states. The slab's runs have no spin.", "slab": "The slab was cut from the bulk crystal, with 4 atomic layers. The lowest 2 are held at the bulk's places. Its cell has 64 Mo, and one adsorbate on one side, which is 0.89 per nm².", "search": "The learned potential PET-MAD with D3 and another learned potential proposed poses from 240 starts and 48 further moves. DFT took a few steps in 10 trials, and went on to relax 4. The search was for the whole molecule, and didn't look for its reactions, whose products may lie much lower. Starts were put in contact, so a barrier may lie between the gas and a structure here.", "known_errors": "Against 16 measured energies of NH₃ and small organic molecules on Cu, Ag, Au and Pt, r²SCAN+rVV10 failed our check. It missed them by 0.22 eV on average (31% of their mean), always binding too strongly, and changes between like cases by 0.22 eV (42%). The other methods' errors in the energies were 11% in rev-vdW-DF2, 34% in vdW-DF2 and 55% in RPBE (4 cases). Against the RPA on its own structures, on Cu, Ru, Mo and TiN, r²SCAN+rVV10 bound molecules more strongly by 0.42 eV on average (44%, in 38 cases), and atoms and radicals by 0.45 eV (12%, in 17). rev-vdW-DF2 did so by 21% and 13%. In 70 random cases, two searches that were at least as thorough as this one differed by over 0.05 eV in five (by up to 1.2 eV, or about 50%), and in a sixth only one of them found a minimum with the molecule whole. So a lower structure is missed in a few per cent or more. In 25 cases, 1.3 to 2 times the area moved the energy by 0.02 eV on average (1%), and 0.19 at most. On ten metallic faces two more held layers moved CO's and O's energies by 0.06 eV on average (2%), and by 0.13 at most.", "adsorption_energy_eV": {"r²SCAN+rVV10": -1.46, "rev-vdW-DF2": -1.32, "vdW-DF2": -0.97}, "agreement": "The 3 functionals agree on the sign. They span 0.49 eV, or 34% of r²SCAN+rVV10's value.", "log10_of_the_desorption_rate_per_s": {"about": "Only an estimate, which takes the binding energy for the barrier. Its prefactor of 1e16 per second is assumed, and could be off by two or three powers of ten. Each 0.1 eV of error in the energy is about another, and r²SCAN+rVV10 mostly binds too strongly, so the true rate is probably higher, and may lie outside the range. A reaction may come first.", "150 °C": {"r²SCAN+rVV10": -1, "range_over_the_functionals": [-1, 4]}, "300 °C": {"r²SCAN+rVV10": 3, "range_over_the_functionals": [3, 7]}}, "in_r²SCAN+rVV10": {"geometry": {"about": "A bond here is a distance within 0.4 Å of the sum of two covalent radii, or 0.3 Å with H.", "binding": "Its N is bonded to 1 Mo of the surface.", "bonds_to_the_surface": {"adsorbate N (which had bonds to 2 C and 1 H) to surface Mo": {"ang": [2.34], "bond_index_ICOBI": [0.33]}}, "height_of_its_lowest_N_over_the_outermost_Mo_ang": 2.46, "its_most_changed_bonds_free_and_adsorbed_ang": {"C–N": [[1.455, 1.487], [1.452, 1.475]]}, "angles_free_and_adsorbed_deg": {"at its bonded N": [[108.9, 109.5, 112.6], [105.9, 107.3, 111.5]]}, "largest_move_in_the_slab_but_for_H_ang": {"Mo": 0.14}, "shortest_distance_to_its_periodic_images_ang": 6.8}, "parts_of_the_energy_eV": {"straining_the_slab": 0.1, "straining_the_adsorbate": 0.1, "joining_the_two_in_those_shapes": -1.66}, "rVV10's_term_within_the_whole_eV": -0.43, "bader_charges_e": {"net_on_the_adsorbate's_atoms": -0.01, "at_its_closest_bonds_before_and_after": {"adsorbate N (which had bonds to 2 C and 1 H)": [-1.03, -1.09], "surface Mo": [-0.06, 0.2]}}, "dipole_of_the_free_adsorbate_debye": 0.9, "work_function_clean_and_covered_eV": [4.74, 3.72], "d_band_centre_of_the_clean_site_from_the_fermi_level_eV": {"Mo": -0.22}, "other_relaxed_structures": [{"binding": "Its N is bonded to 1 Mo of the surface.", "closest_bonds": ["adsorbate N (which had bonds to 2 C and 1 H) to surface Mo, 2.35 Å"], "energy_from_the_same_zero_eV": -1.43}], "structure": {"about": "In Å, from the slab's nearest atom, with z along the outward normal.", "cell_ang": [[10.891, 0.0, 0.0], [-3.63, 10.268, 0.0], [0.0, 0.0, 28.0]], "adsorbate": ["C -2.18 0.37 3.27", "C -0.79 0.93 3.08", "N 0.12 0.03 2.33", "C 0.27 -1.27 3.01", "H -2.84 1.14 3.66", "H -2.19 -0.48 3.96", "H -2.61 0.02 2.33", "H -0.83 1.88 2.52", "H -0.34 1.15 4.06", "H 1.04 0.48 2.34", "H -0.63 -1.87 2.87", "H 1.12 -1.81 2.58", "H 0.45 -1.14 4.09"], "nearest_atoms_of_the_slab": ["Mo 0.00 0.00 0.00", "Mo -2.72 0.00 -0.14", "Mo -0.89 2.58 -0.15", "Mo 0.92 -2.57 -0.15", "Mo 2.75 0.01 -0.16", "Mo -1.82 -2.58 -0.15", "Mo 1.84 2.58 -0.14", "Mo -3.63 2.58 -0.15", "Mo -5.44 0.00 -0.14", "Mo 3.64 -2.56 -0.14"]}}, "as_the_other_functionals_relaxed_it": {"rev-vdW-DF2": {"lattice_longer_by_percent": 0.1, "bond_from_its_N_to_Mo_ang": 2.35}, "vdW-DF2": {"lattice_longer_by_percent": 2.7, "bond_from_its_N_to_Mo_ang": 2.47}}, "orbital_levels_from_the_vacuum_eV": {"about": "An empty level within 1.2 eV of the vacuum is left out.", "r²SCAN+rVV10": {"free_adsorbate": {"highest_filled": -5.27}}}, "runs_below": "They are those on the slab with its adsorbate, and any that ran out of memory. The references' had like inputs, and are left out with their warnings. The first steps were stopped after six on purpose, which the DFT code can call a failure.", "run_times": ["relaxations with a learned potential, and not DFT (77 atoms): 30 s on one shared H100.", "search for poses with the learned potential PET-MAD-S 1.6.0 and D3 (77 atoms): 911 s on 16 vCPUs (AMD EPYC).", "r²SCAN+rVV10 first steps from several poses in the DFT code, 3 runs (77 atoms): 939 to 6,661 s each on 8 vCPUs (AMD EPYC, Intel Xeon).", "r²SCAN+rVV10 relaxation, 4 runs (77 atoms): 158 to 1,677 s each on 8 vCPUs (AMD EPYC, Intel Xeon).", "run in the DFT code that needed more memory, 2 runs: 310 to 1,840 s each on 8 vCPUs (AMD EPYC, Intel Xeon).", "r²SCAN+rVV10 single point (77 atoms): 824 s on 16 vCPUs (Intel Xeon).", "r²SCAN+rVV10 single point, 3 runs (77 atoms): 442 to 1,412 s each on 8 vCPUs (AMD EPYC, Intel Xeon).", "rev-vdW-DF2 relaxation (77 atoms): 902 s on 8 vCPUs (AMD EPYC).", "rev-vdW-DF2 single point (77 atoms): 250 s on 8 vCPUs (Intel Xeon).", "vdW-DF2 relaxation (77 atoms): 4,351 s on 8 vCPUs (Intel Xeon).", "vdW-DF2 single point (77 atoms): 57 s on 16 vCPUs (AMD EPYC)."]}